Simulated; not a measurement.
{"formula": "MnPtAu6", "space_group": "C2/m", "property": "orbital make-up of the electronic states", "method": {"name": "r²SCAN, with Löwdin's projections of the states", "program": "our DFT code", "known_error": "In our tests on 61 crystals, our DFT code and VASP agreed within 0.05 eV on a centre and 1 point on a share nine times in ten, but another choice of orbitals often changes a share by 10 to 60% of itself, and typically moves a centre by 0.1 eV, or by 0.3 for an early metal's d and 0.7 for a metal's p."}, "notes": ["Our DFT code projects the states on free atoms' orbitals, made orthogonal by Löwdin's method, and our own script averages over energy, so counts and shares are approximate.", "A shell's centre is the mean energy of the middle 80% of its filled states, over all its element's atoms, and its marks are the means around their 10% and 90% points. Its count includes its share of the bonds, so a formally empty shell has one too.", "Energies are from the Fermi level, and states are counted down to −12 eV. A shell may have gaps between its marks, so its centre is a mean and needn't be a level. Weight in a distant band can pull a mark far out, and the centre too.", "Densities of states are of both spins, and are converged to about 5%, except beside narrow peaks and in dips. Those at the Fermi level are averaged over about 0.1 eV, so beside a steep edge they take in its tail.", "These states are calculated without spin–orbit coupling, which would split Au 5d and Pt 5d.", "The remaining notes are on the crystal's structure and ground state.", "r²SCAN can give a metal moments that are too large, or that the real one lacks, and can choose the wrong order."], "caution": "Some of these results are doubtful; see the notes after them.", "values": {"filled_shells": {"Mn 3d": {"electrons_per_atom": 5.4, "centre_eV": -3.6, "lower_mark_eV": -5.6, "upper_mark_eV": -2.1}, "Pt 5d": {"electrons_per_atom": 9.3, "centre_eV": -2.42, "lower_mark_eV": -5.5, "upper_mark_eV": -0.9}, "Au 5d": {"electrons_per_atom": 9.7, "centre_eV": -4.54, "lower_mark_eV": -6.5, "upper_mark_eV": -2.3}}, "states_at_the_fermi_level_per_eV_per_atom": 0.33, "mean_states_per_eV_per_atom_in_ranges_from_the_fermi_level": {"−1.5 to 0 eV": 0.59, "−0.3 to 0 eV": 0.35, "0 to 0.3 eV": 0.33, "0 to 1.5 eV": 0.34}, "shares_at_the_fermi_level_percent": {"Au 5d": 22, "Pt 5d": 15, "Mn 3d": 10, "the rest": 53}, "states_at_the_fermi_level_per_eV_per_atom_of_its_element": {"Mn 3d": 0.27, "Pt 5d": 0.39, "Au 5d": 0.096}}, "structure": {"cell": {"a": 9.087, "b": 4.081, "c": 8.197, "beta": 117.06}, "sites": [["Mn", "2a", 0, 0, 0], ["Pt", "2c", 0, 0, 0.5], ["Au", "4i", 0.2479, 0, 0.3732], ["Au", "4i", 0.2511, 0, 0.8751], ["Au", "4i", 0.4991, 0, 0.2466]], "relaxed_in": "r²SCAN", "starting_structure": "a calculated one from the Alexandria database"}, "ground_state": {"method": "r²SCAN", "program": "our DFT code", "energy_above_hull_meV_per_atom": 86, "magnetic_order": "ferromagnetic"}, "notes_on_the_results": {"notes": ["Within 1.5 eV of the Fermi level the density of states, per eV and atom and averaged over about 0.1 eV, is highest (1.12) at −1.35 eV. Within 1.5 eV of the Fermi level it is lowest (0.32) at +0.10 eV.", "The rest of the states lies in shells that aren't named, such as most elements' outer s, or in no orbital, as between the atoms. At the Fermi level it is so large that the named shells are a poor description. Most metals' empty p shells aren't projected on, so their neighbours' counts and shares take in part of that weight."]}, "run_times": {"this_property": ["Our DFT code, r²SCAN single point with density of states (8 atoms, 10×10×10 k-mesh, 18×18×18 k-mesh for the density of states, spin-polarised): 4.8 min on 16 vCPUs (Intel Xeon)."]}}